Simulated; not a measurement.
{"formula": "Te", "space_group": "Pnnm", "property": "plasma frequency and Fermi velocity", "method": {"name": "r²SCAN+rVV10", "program": "The DFT code and BoltzTraP2 26.3.1", "known_error": "In our tests on 28 metals, its plasma frequencies missed the measured ones by 13% in the median and were mostly too high, most of all in the magnets Fe and FeSn, at 1.7 and 2.6 times the measured."}, "notes": ["BoltzTraP2 interpolated the bands from 265 irreducible k-points. The sums over the Fermi surface are at 300 K, without spin–orbit coupling. The plasma frequency is Drude's, unscreened. All electrons are taken to have one mean free path λ, which isn't calculated. Correlations that make electrons heavier are left out."], "caution": "The crystal's structure or ground state is in some doubt; see the notes after the results.", "values": {"plasma_frequency_eV": 6.67, "rms_fermi_velocity_1e5_m_per_s": 10.9, "resistivity_times_mean_free_path_1e-16_ohm_m2": 13.7, "lowest_plasma_frequency_eV": 1.71, "highest_plasma_frequency_eV": 10.43, "resistivity_times_mean_free_path_along_best_axis_1e-16_ohm_m2": 6.68, "resistivity_times_mean_free_path_along_worst_axis_1e-16_ohm_m2": 139}, "structure": {"cell": {"a": 5.277, "b": 8.11, "c": 3.095}, "sites": [["Te", "4g", 0.1991, 0.1094, 0]], "relaxed_in": "r²SCAN+rVV10", "starting_structure": "a calculated one from the Materials Project"}, "ground_state": {"method": "r²SCAN+rVV10", "program": "dft", "energy_above_hull_meV_per_atom": 107, "magnetic_order": "none"}, "notes_on_the_results": {"notes": ["The plasma frequency is 10.43 eV along c, 4.66 along a and 1.71 along b, with a root mean square of 6.67. On their own k-mesh, these sums have 0.47 states per eV and atom at the Fermi level.", "The resistivity times λ is 6.68 × 10⁻¹⁶ Ω m² along c, 16.0 along a and 139 along b, with a harmonic mean of 13.7.", "The remaining notes are on the crystal's structure and ground state.", "The crystal's relaxation began in space group P2_12_12 with 4 atoms in the primitive cell, and ended within 0.03 Å of the higher symmetry of space group Pnnm.", "The crystal lies 107 meV per atom above another structure of this formula, a measured one (COD 9008580) in space group P3_221."]}, "run_times": {"this_property": ["r²SCAN+rVV10 single point with band energies (4 atoms, 336 k-points, bands at 108 k-points): 25 s on 4 vCPUs (Intel Xeon).", "r²SCAN+rVV10 single point with band energies, 2 runs (4 atoms, 336 k-points): 7 s (bands at 265 k-points) and 16 s (bands at 320 k-points) on 16 vCPUs.", "BoltzTraP2, band interpolation and Boltzmann transport, 2 runs (4 atoms, 6 bands): 8 s (108 irreducible k-points) and 11 s (265 irreducible k-points) on 4 vCPUs (AMD EPYC).", "Together these used 9.1 vCPU-minutes."]}}